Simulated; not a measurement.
{"formula": "MgNiPt2", "space_group": "Cmmm", "property": "electric field gradients and quadrupole couplings", "method": {"name": "r²SCAN", "program": "our DFT code", "known_error": "These runs use our DFT code's usual PAW data, as the ground state did."}, "notes": ["The gradients are for atoms at rest. Vzz is the tensor's principal value of largest size. A coupling is the size of eQVzz/h, for the isotope's tabulated quadrupole moment Q (Stone, IAEA, INDC(NDS)-0833, 2021).", "Spin–orbit coupling is left out, which can move the gradients at and beside Pt. In our tests it moved some heavy elements' by next to nothing, and Bi's in Bi₂Se₃ by over half.", "We haven't compared a gradient at Pt with measurement, so the known error doesn't cover it.", "The gradients are those of the magnetic state, whose order, uneven filling of the orbitals or slight distortion can give a site a gradient or an asymmetry that the structure's symmetry forbids. Where it makes a site's atoms differ, the largest is given. An NQR line leaves out the hyperfine field of that order, which would split it.", "The remaining notes are on the crystal's structure and ground state.", "r²SCAN can give a metal moments that are too large, or that the real one lacks, and can choose the wrong order."], "caution": "Some of these results are doubtful; see the notes after them.", "values": {"sites": {"Mg": {"Vzz_1e21_V_per_m2": -0.7, "asymmetry": 0.45, "isotope": "25Mg", "quadrupole_coupling_size_MHz": 3.35, "highest_NQR_line_MHz": 0.969}, "Ni": {"Vzz_1e21_V_per_m2": -2.5, "asymmetry": 0.37, "isotope": "61Ni", "quadrupole_coupling_size_MHz": 9.81, "highest_NQR_line_MHz": 5.02}, "Pt": {"Vzz_1e21_V_per_m2": 17.0, "asymmetry": 0.3, "Vzz_axis": "at 39° to its shortest bond (to Mg)"}}}, "structure": {"cell": {"a": 5.598, "b": 7.122, "c": 2.831}, "sites": [["Mg", "2a", 0, 0, 0], ["Ni", "2b", 0.5, 0, 0], ["Pt", "4f", 0.25, 0.25, 0.5]], "relaxed_in": "r²SCAN", "starting_structure": "a calculated one from the Alexandria database"}, "ground_state": {"method": "r²SCAN", "program": "our DFT code", "energy_above_hull_meV_per_atom": 41, "magnetic_order": "ferromagnetic", "kind_of_order_is_decided_in_this_method": false}, "notes_on_the_results": {"notes": ["By Löwdin's projections in our DFT code, Pt's d orbitals hold 9.23 electrons, and dxy + dx²−y² − (dxz + dyz)/2 − dz² is −0.14, with z along the axis of Vzz. These counts move charge from anions to cations, so they compare only between sites with like neighbours, and to about 0.03 electron. A positive imbalance makes Vzz more positive, but uneven p orbitals, which aren't counted, often outweigh it.", "The gradient at Pt is what is left of large parts that cancel.", "The gradient at Ni is less sure than the known error says. In our repeats of gradients over 0.3 × 10²¹ V/m² that passed our other checks, our DFT code's and VASP's sizes differed by over a quarter at 17 of 48 sites of Ni, against 4% of the sites of most other elements.", "At Mg and Ni, a coarser mesh of k-points may change the gradient by up to a quarter, or by 0.04 × 10²¹ V/m² where it is small.", "The remaining notes are on the crystal's structure and ground state.", "The magnetic order is undecided, since the lowest states are too close to rank with confidence."]}, "run_times": {"this_property": ["Our DFT code, r²SCAN single point with electric field gradients (4 atoms, 17,640 k-points, spin-polarised): 2.7 min on 16 vCPUs (Intel Xeon).", "Our DFT code, r²SCAN single point with electric field gradients on a coarser k-mesh as a check (4 atoms, 6,750 k-points, spin-polarised): 31 s on 16 vCPUs (Intel Xeon).", "Our DFT code, r²SCAN single point (4 atoms, 3,840 k-points, spin-polarised): 54 s on 16 vCPUs (Intel Xeon).", "Together these used 65 vCPU-minutes."]}}